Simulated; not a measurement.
{"formula": "Co3RhSb4", "space_group": "P2/m", "property": "Mössbauer parameters", "of": {"nucleus": "121Sb"}, "method": {"name": "r²SCAN", "program": "dft", "known_error": "In our tests its isomer shifts missed 16 measured ones by 0.5 mm/s on average, and its quadrupole couplings missed 83 measured ones of various elements, three of them Sb's, by 10% in the median."}, "notes": ["The parameters are for atoms at rest. Velocities are for the γ ray of 37.13 keV. The coupling is eQVzz, for the ground level's tabulated quadrupole moment Q of −543 mb (Stone, IAEA, INDC(NDS)-0833, 2021). A site's number counts its element's sites in the structure's order.", "The hyperfine field rests on the calculated magnetic order, leaves out its orbital and dipolar parts, and isn't given as a value. At Sb in Pd₂MnSb it was 15% too large (Phys. Rev. C 13, OSTI 7362589).", "The isomer shift is against InSb, from the density at the nucleus by a straight line that is fitted to the measured shifts of 16 sites. In our tests that line put InSb itself at +0.47 mm/s, and not at zero. How well it ranks similar crystals hasn't been tested.", "Spin–orbit coupling is left out, which can move the gradients at and beside Sb. In our tests it moved some heavy elements' by next to nothing, and Bi's in Bi₂Se₃ by over half.", "The gradients are those of the magnetic state, whose order, uneven filling of the orbitals or slight distortion can give a site a gradient or an asymmetry that the structure's symmetry forbids.", "The remaining notes are on the crystal's structure and ground state.", "r²SCAN puts the magnetic metals Cr, Fe and Co too low in energy beside many of their compounds, so one that has been made can seem unstable, most of all where that element is among its competing phases.", "r²SCAN can give a metal moments that are too large, or that the real one lacks, and can choose the wrong order."], "values": {"sites": {"Sb1": {"isomer_shift_mm_per_s": 1.15, "quadrupole_coupling_mm_per_s": -4.19, "Vzz_1e21_V_per_m2": 9.56, "asymmetry": 0.38, "Vzz_axis": "along a", "contact_hyperfine_field_T": null}, "Sb2": {"isomer_shift_mm_per_s": 1.11, "quadrupole_coupling_mm_per_s": -4.7, "Vzz_1e21_V_per_m2": 10.7, "asymmetry": 0.38, "Vzz_axis": "along a", "contact_hyperfine_field_T": null}}, "mean_isomer_shift_mm_per_s": 1.13}, "structure": {"cell": {"a": 5.279, "b": 3.905, "c": 6.76, "beta": 89.99}, "sites": [["Co", "1a", 0, 0, 0], ["Co", "1d", 0.5, 0, 0], ["Co", "1f", 0, 0.5, 0.5], ["Rh", "1h", 0.5, 0.5, 0.5], ["Sb", "2m", 0.2362, 0, 0.6709], ["Sb", "2n", 0.2456, 0.5, 0.1616]], "relaxed_in": "r²SCAN", "starting_structure": "a calculated one from the Open Quantum Materials Database"}, "ground_state": {"method": "r²SCAN", "program": "dft", "energy_above_hull_meV_per_atom": 106, "magnetic_order": "antiferromagnetic"}, "notes_on_the_results": {"notes": ["At Sb1 the calculation gives a contact hyperfine field of size 3.2 T.", "At Sb2 the calculation gives a contact hyperfine field of size 0.8 T.", "By Löwdin's projections, Sb1's valence shell holds 1.64 s and 3.38 p electrons, of which the p orbital along the axis of Vzz holds 1.08 electrons, and the two across it 1.15 each on average; Sb2's valence shell holds 1.66 s and 3.43 p electrons, of which the p orbital along the axis of Vzz holds 1.09 electrons, and the two across it 1.17 each on average. These counts move charge from anions to cations, so they compare only between sites with like neighbours, and to about 0.03 electron. In our tests an imbalance of under 0.2 electron followed the gradient poorly. In a few test crystals an s electron was worth about −19 mm/s of shift, and a p electron +1."]}, "run_times": {"this_property": ["r²SCAN single point with electric field gradients, 2 runs (16 atoms, spin-polarised): 3.8 min (392 k-points) and 7.1 min (672 k-points) on 16 vCPUs (AMD EPYC).", "r²SCAN single point (16 atoms, 320 k-points, spin-polarised): 3.8 min on 16 vCPUs (AMD EPYC).", "Together these used 3.9 vCPU-hours."]}}